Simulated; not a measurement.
{"formula": "Ti2V2Mo3", "space_group": "C2/m", "property": "orbital make-up of the electronic states", "method": {"name": "r²SCAN, with Löwdin's projections of the states", "program": "our DFT code", "known_error": "In our tests on 61 crystals, our DFT code and VASP agreed within 0.05 eV on a centre and 1 point on a share nine times in ten, but another choice of orbitals often changes a share by 10 to 60% of itself, and typically moves a centre by 0.1 eV, or by 0.3 for an early metal's d and 0.7 for a metal's p."}, "notes": ["Our DFT code projects the states on free atoms' orbitals, made orthogonal by Löwdin's method, and our own script averages over energy, so counts and shares are approximate.", "A shell's centre is the mean energy of the middle 80% of its filled states, over all its element's atoms, and its marks are the means around their 10% and 90% points. Its count includes its share of the bonds, so a formally empty shell has one too.", "Energies are from the Fermi level, and states are counted down to −17 eV. A shell may have gaps between its marks, so its centre is a mean and needn't be a level. Weight in a distant band can pull a mark far out, and the centre too.", "Densities of states are of both spins, and are converged to about 5%, except beside narrow peaks and in dips. Those at the Fermi level are averaged over about 0.1 eV, so beside a steep edge they take in its tail.", "The rest of the states lies in shells that aren't named, such as most elements' outer s, or in no orbital, as between the atoms. Most metals' empty p shells aren't projected on, so their neighbours' counts and shares take in part of that weight."], "caution": "The crystal's structure or ground state is in some doubt; see the notes after the results.", "values": {"filled_shells": {"Ti 3d": {"electrons_per_atom": 2.9, "centre_eV": -1.48, "lower_mark_eV": -3.3, "upper_mark_eV": -0.3}, "V 3d": {"electrons_per_atom": 3.9, "centre_eV": -1.46, "lower_mark_eV": -3.0, "upper_mark_eV": -0.3}, "Mo 4d": {"electrons_per_atom": 5.3, "centre_eV": -2.27, "lower_mark_eV": -3.9, "upper_mark_eV": -0.6}}, "states_at_the_fermi_level_per_eV_per_atom": 0.91, "mean_states_per_eV_per_atom_in_ranges_from_the_fermi_level": {"−1.5 to 0 eV": 1.31, "−0.3 to 0 eV": 1.05, "0 to 0.3 eV": 0.89, "0 to 1.5 eV": 0.73}, "shares_at_the_fermi_level_percent": {"V 3d": 32, "Ti 3d": 27, "Mo 4d": 26, "the rest": 14}, "states_at_the_fermi_level_per_eV_per_atom_of_its_element": {"Ti 3d": 0.86, "V 3d": 1.03, "Mo 4d": 0.56}}, "structure": {"cell": {"a": 9.941, "b": 3.133, "c": 6.967, "beta": 98.29}, "sites": [["Ti", "4i", 0.4289, 0, 0.2923], ["V", "4i", 0.1532, 0, 0.4214], ["Mo", "2a", 0, 0, 0], ["Mo", "4i", 0.2896, 0, 0.86]], "relaxed_in": "r²SCAN", "starting_structure": "a calculated one from the Alexandria database"}, "ground_state": {"method": "r²SCAN", "program": "our DFT code", "energy_above_hull_meV_per_atom": 45, "magnetic_order": "antiferromagnetic"}, "notes_on_the_results": {"notes": ["Within 1.5 eV of the Fermi level the density of states, per eV and atom and averaged over about 0.1 eV, is highest (1.52) at −1.30 eV. Within 1.5 eV of the Fermi level it is lowest (0.55) at +1.00 eV.", "The remaining notes are on the crystal's structure and ground state.", "Only some starts reach its moments, and DFT often gives such a metal moments that the real one lacks, so this one's may not be real.", "In its magnetic order, a distortion strains the crystal by up to 0.7% and shifts atoms by up to 0.02 Å, which is averaged out in the structure that is given."]}, "run_times": {"this_property": ["Our DFT code, r²SCAN single point with density of states (14 atoms, 210 k-points, 1,540-point k-mesh for the density of states, spin-polarised): 2.1 min on 16 vCPUs (AMD EPYC)."]}}